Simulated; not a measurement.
{"formula": "V3Cr2Al", "space_group": "P4/mmm", "property": "magnetic ground state among collinear orders", "method": {"name": "r²SCAN", "program": "dft", "known_error": "On metals of V to Ni other than oxides and halides in our tests, it told rightly whether a magnet has a net moment or is an antiferromagnet in 82 of 96, made strong magnets' net moments 14% too large on average, and gave moments to 13 of 22 that have no magnetic order. Its competing phases and elements may have used any of our builds. Put on one zero, their energies agreed within 0.13 meV per atom in nine of ten, but about one magnetic run in fifty ended in another state."}, "notes": ["The moments are spins alone, and a site's is that within a sphere whose radius is about 0.4 of its atom's shortest bond.", "A label such as V1 counts that element's sites, in the structure's order.", "r²SCAN puts the magnetic metals Cr, Fe and Co too low in energy beside many of their compounds, so one that has been made can seem unstable, most of all where that element is among its competing phases.", "Plain r²SCAN's moments in the antiferromagnetic metals that we tested were about right where the measured ones are large, but 1 to 2 μB too high where those are about 2 μB or less. Plain r²SCAN also gives moments, small or large, to many metals that have no magnetic order."], "caution": "Some of these results are doubtful; see the notes after them.", "values": {"magnetic_order": "antiferromagnetic", "kind_of_order_is_decided_in_this_method": true, "net_moment_μB_per_formula_unit": 0.0, "site_moments_μB": {"V1": [1.15, -1.15], "V2": [1.41, -1.41], "Cr": [1.55, -1.55]}, "list_of_orders": [{"order": "the ground state's order (spins opposed in all of the Cr–V2 pairs at 2.51 Å, all of the Cr–V1 pairs at 2.60 Å and all of the V2–V2 pairs at 3.22 Å)", "energy_meV_per_magnetic_atom": -51}, {"order": "Cr opposed to V (spins opposed in all of the Cr–V2 pairs at 2.51 Å, all of the Cr–V1 pairs at 2.60 Å and none of the V2–V2 pairs at 3.22 Å)", "energy_meV_per_magnetic_atom": -32}, {"order": "spins opposed in all of the Cr–V2 pairs at 2.51 Å and all of the V2–V2 pairs at 3.22 Å (1.3 μB on only 2/3 of the V and 1.1 μB on Cr)", "energy_meV_per_magnetic_atom": -30}, {"order": "no moments", "energy_meV_per_magnetic_atom": 0}]}, "structure": {"cell": {"a": 3.033, "c": 8.77}, "sites": [["V", "1a", 0, 0, 0], ["V", "2g", 0, 0, 0.3162], ["Cr", "2h", 0.5, 0.5, 0.1678], ["Al", "1d", 0.5, 0.5, 0.5]], "relaxed_in": "r²SCAN", "starting_structure": "a calculated one from the Alexandria database"}, "ground_state": {"method": "r²SCAN", "program": "dft", "energy_above_hull_meV_per_atom": 103}, "notes_on_the_results": {"notes": ["By their coarse meshes of k-points, the list's energies can be several meV off.", "Spins are opposed in all of the Cr–V2 pairs at 2.51 Å and in all of the Cr–V1 pairs at 2.60 Å. The spins form alternating (001) layers, 1.3 to 3.2 Å apart.", "This is the lowest state found from 44 collinear starts. The list's distances and energies, per V or Cr atom, are from rougher runs with fewer k-points, on one structure close to the final one. With the two compared states relaxed and with the full k-points, this state lies 26 meV per V or Cr atom below the state without moments."]}}